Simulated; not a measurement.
{"formula": "Sr2LaIn", "space_group": "P4mm", "property": "plasma frequency and Fermi velocity", "method": {"name": "r²SCAN", "program": "The DFT code and BoltzTraP2 26.3.1", "known_error": "In our tests on 28 metals, its plasma frequencies missed the measured ones by 13% in the median and were mostly too high, most of all in the magnets Fe and FeSn, at 1.7 and 2.6 times the measured."}, "notes": ["BoltzTraP2 interpolated the bands from 315 irreducible k-points. The sums over the Fermi surface are at 300 K, without spin–orbit coupling. The plasma frequency is Drude's, unscreened. All electrons are taken to have one mean free path λ, which isn't calculated. Correlations that make electrons heavier are left out.", "These are the figures of the magnetic order that is given, and can change much with that order.", "The remaining notes are on the crystal's structure and ground state.", "r²SCAN can give a metal moments that are too large, or that the real one lacks, and can choose the wrong order."], "values": {"plasma_frequency_eV": 2.39, "rms_fermi_velocity_1e5_m_per_s": 3.27, "resistivity_times_mean_free_path_1e-16_ohm_m2": 32.9, "lowest_plasma_frequency_eV": 1.33, "highest_plasma_frequency_eV": 2.77, "resistivity_times_mean_free_path_along_best_axis_1e-16_ohm_m2": 26.1, "resistivity_times_mean_free_path_along_worst_axis_1e-16_ohm_m2": 69.8, "spin_polarisation_of_current_percent": -23}, "structure": {"cell": {"a": 4.069, "c": 10.128}, "sites": [["Sr", "1a", 0, 0, 0], ["Sr", "1b", 0.5, 0.5, 0.3373], ["La", "1a", 0, 0, 0.6186], ["In", "1b", 0.5, 0.5, 0.7979]], "relaxed_in": "r²SCAN", "starting_structure": "a calculated one from the Alexandria database"}, "ground_state": {"method": "r²SCAN", "program": "dft", "energy_above_hull_meV_per_atom": 109, "magnetic_order": "ferromagnetic"}, "notes_on_the_results": {"notes": ["The plasma frequency is 2.77 eV in the ab plane and 1.33 along c, with a root mean square of 2.39.", "The resistivity times λ is 26.1 × 10⁻¹⁶ Ω m² in the ab plane and 69.8 along c, with a harmonic mean of 32.9.", "The mean plasma frequency is 1.48 eV for the majority spin and 1.87 eV for the minority spin, which add in squares. In these sums the two spins have 0.65 and 0.20 states per eV and atom, with root-mean-square velocities of 2.32 and 5.24 × 10⁵ m/s. With one relaxation time, the current's spin polarisation is 23%, in favour of the minority spin."]}, "run_times": {"this_property": ["r²SCAN single point with band energies, 5 runs (4 atoms, 1,296 k-points, spin-polarised): from 17 s (bands at 56 k-points) to 69 s (bands at 320 k-points) on 16 vCPUs, summing to 3.0 min.", "BoltzTraP2, band interpolation and Boltzmann transport, 3 runs (4 atoms): from 4 s (7 bands, 56 irreducible k-points) to 5 s (8 bands, 135 irreducible k-points) on 4 vCPUs (AMD EPYC), summing to 13 s.", "Together these used 48 vCPU-minutes."]}}